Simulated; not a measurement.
{"formula": "Zr2PdBe2", "space_group": "P4/mbm", "property": "optical response and colour of a metal", "method": {"name": "r²SCAN", "program": "dft", "known_error": "In our tests on 21 metals, its reflectance near 633 nm missed the measured one by 4 percentage points in the median, but by 19 to 28 in copper, TiN and AuAl₂, and in an earlier test by 38 in VN."}, "notes": ["The spectrum is that of independent particles, without local fields or spin–orbit coupling. The free electrons' damping isn't calculated, but taken as 0.1 eV. The transitions between bands are smeared by 0.1 eV, and their lifetimes, which would smooth peaks and dips, are left out.", "A reflectance is a flat surface's at normal incidence, and the colour is that of its mirror reflection in daylight. They and ε are means over polarisations. The film is free-standing and has that mean ε, and the sunlight is AM1.5G. The sphere is far smaller than the wavelength, and a value for a range is a mean over photon energy.", "The lowest plasmon is taken as the first energy at which ε₁ rises through zero with an ε₂ under 2, or under 5 if that zero is sharp. The strongest peak of energy loss can lie far higher. Over 8 eV ε₁ often grazes zero, so the plasmon can be many eV wide, and another zero could have counted. Its energy hasn't been tested against measurement."], "structure": {"cell": {"a": 6.423, "c": 3.718}, "sites": [["Zr", "4g", 0.1727, 0.6727, 0], ["Pd", "2b", 0, 0, 0.5], ["Be", "4h", 0.3774, 0.8774, 0.5]], "relaxed_in": "r²SCAN", "starting_structure": "a calculated one from the Open Quantum Materials Database"}, "values": {"unscreened_plasma_energy_of_free_electrons_eV": 3.37, "least_unscreened_plasma_energy_over_polarisations_eV": 2.27, "polarisation_of_plasmon_and_onset": "along c", "lowest_plasmon_eV": 14.92, "interband_onset_eV": null, "reflectance_percent": {"450 nm": 48, "550 nm": 56, "633 nm": 59, "650 nm": 59}, "permittivity_at_633_nm": {"ε1": -2.6, "ε2": 25}, "interband_ε2": {"0.5 eV": 42, "0.75 eV": 52, "1 eV": 39, "1.25 eV": 23, "1.5 eV": 24, "2 eV": 24, "3 eV": 11, "5 eV": 8.7}, "plasmonic_quality_−ε1/ε2_at_633_nm": 0.1, "colour_CIELAB": {"L*": 80, "a*": 0, "b*": 8, "C*": 8}, "sunlight_absorbed_by_an_opaque_piece_percent": 42, "daylight_through_a_10_nm_film_percent": 24, "width_of_hyperbolic_range_eV": 0.0, "absorption_of_a_small_sphere_in_water_um2_per_um3": {"400 to 700 nm": 17, "700 to 1350 nm": 5.1}, "mean_interband_ε2_from_800_to_2500_nm": 37}, "ground_state": {"method": "r²SCAN", "program": "dft", "energy_above_hull_meV_per_atom": 0, "magnetic_order": "none"}, "notes_on_the_results": {"notes": ["The free electrons' plasma energy is 3.37 eV (2.3 across c and 4.9 along c). The plasmon is given for light polarised along c, where the crystal conducts best. That polarisation's ε₁ first rises through zero at 2.34 eV, but with an ε₂ of 11 that is too damped to count as a plasmon. The lowest zero that is sharp, or has little loss, is the plasmon at 14.92 eV.", "Up to 8 eV, the mean ε₂ of the transitions between bands has a local peak of 52 at 0.8 eV. For light polarised along c, the ε₂ of the transitions between bands is already over 1 at 0.3 eV, the lowest energy that is looked at, so no onset is given. A clear window, in which it stays under 1 just above the plasmon, is looked for only where the plasmon lies under 5 eV.", "At 633 nm, depending on the polarisation, it reflects 61% across c and 53% along c, a contrast of 8 points.", "The absorption of a small sphere of it in water has no strong, clear peak between 0.5 and 5 eV, but rises to 59 μm² per μm³ by 5 eV. The sphere's plasmon needs ε₁ near −3.5 and a small ε₂.", "From 1.19 eV to 1.89 eV, ε₁ is negative for one polarisation and positive for another, and that is the widest of several such stretches. But to count as hyperbolic it has to be larger in size than ε₂ in both, and no such range is 0.05 eV wide. Within that stretch it comes nearest at 1.35 eV, where ε is 6.3 + 26i across c and −4.6 + 18i along c."]}, "run_times": {"this_property": ["r²SCAN single point with independent-particle optics (10 atoms, 384 k-points, 96-point k-mesh for the optics, 125 bands, k·p interpolation between the k-points): 92 s on 4 vCPUs (Intel Xeon)."]}}